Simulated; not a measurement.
{"material": "amorphous Nd₂O₃ on monolayer MoSe₂", "family": "amorphous insulators on monolayer channels", "design": {"channel": "MoSe2", "host": "Nd", "guest": null, "share": 0.4, "nitrogen": 0}, "what": "one periodic stack of partly crystallised Nd₂O₃ and monolayer MoSe₂, with two interfaces", "formula": "Mo12Nd44H8O70Se24", "method": "A stack is periodic, with one perfect trigonal prismatic sheet of 12 formula units between the two faces of a film of the insulator. The film was melted and quenched alone by the learned potential PET-MAD, with every mass set to 25 u, and four hydrogens on each face, which extra anions balance (two H₂O in an oxide). Restraints kept it within 21 Å, the anions apart, and each hydrogen on an anion near its face. That potential, with D3's dispersion, laid the sheet on the film and set the stack's height. Then r²SCAN+rVV10 relaxed its atoms for up to about eight steps at Γ, and r²SCAN at one other k-point lined up the sheet and the film's middle by the potentials at their atoms. The insulator's edges are medians over 6 cells of the glass alone, which PET-MAD quenched and r²SCAN relaxed. They are from PBE0 with 1/ε∞ of exact exchange, in one snapshot of PET-MAD's zero-point and 300 K vibrations. The sheet is cut from the 2H crystal, as r²SCAN+rVV10 relaxes that. Its edges are the free sheet's in HSE06, each moved as spin–orbit coupling moves r²SCAN's. The code is our DFT code, but for the crystal, the spin–orbit shifts and the glass's ε∞, which are VASP's.", "check_against_measurements": {"summary": "This method failed its check, against 20 barriers for holes by photoemission on MoS₂ and WS₂ of one or more layers. A change of insulator was 1.31 eV off (root mean square), where 0.5 was allowed and predicting no change gives 1.28. The values were 1.0 eV off, and the worst, one each of TiO₂ and ZnO, 2.5 eV. Three changes of channel on silica were 0.95 eV off, against 0.57. Six conduction edges by internal photoemission were from 0.4 eV too low to 1.4 eV too high. These figures are from before hydrogen was tethered to the anions in the melt. The channel's gap, which the barrier for electrons subtracts, is unchecked, as are the density, the permittivity and the bonds.", "properties": {}}, "known_limit": "Where our DFT code holds a lanthanide's 4f shell in the core, it uses pslibrary's PAW files with an added f projector. That projector was set by agreement with VASP, so a repeat in VASP isn't wholly independent.", "caveats": ["The barriers rest on the dipoles of the film's faces, which the potential and the assumed amount of hydrogen set, and the standard errors leave that out. The potential feels no long-range field, and nothing keeps a film unpolarised. So a stack's barriers are for the film's middle, between faces whose own can differ by 2 eV. An insulator that is grown on a sheet may meet it quite differently, and its screening of the sheet's gap isn't included.", "A stack has a gap if r²SCAN gives it over 0.3 eV at its one k-point. The others are averaged in, and the mean is unsound if they are the majority.", "The learned potential treated Nd as La. DFT has Nd with its 4f shell in the core, so the edges leave out any 4f levels.", "By our own rule, a cell is partly crystallised if its cations' strongest Bragg peak is over half a perfect crystal's. Glassy ones have 0.15 to 0.4 of it, and some lie between.", "The hybrid's gaps of these glasses can miss those of real films by about 2 eV either way. Silica's is 9.9 eV against a measured 8.9 (Afanas'ev and Stesmans, 2000).", "The quick quench leaves defects in some films, such as molecules of water, or silicon with under four anions."], "caution": "Some of these results are doubtful; see the notes after them.", "this_stack": {"electron_barrier_ev": 2.583, "hole_barrier_ev": 0.57, "r2scan_gap_at_one_k_point_ev": 1.184}, "mean_of_all_stacks": {"electron_barrier_ev": 3.216, "hole_barrier_ev": -0.063, "percent_with_a_gap": 87.5}, "partly_crystallised": true, "strongest_bragg_peak_of_the_cations": 0.529, "closest_pair_across_without_hydrogen": {"atoms": "Se–O", "angstrom": 2.71}, "hydrogens_on_no_anion": 0, "oxygens_with_two_or_more_hydrogens": 0, "quench_ps": 15.0, "structure_from_learned_potential": {"lattice_angstrom": [[11.46, 0.0, 0.0], [-5.73, 9.924, 0.0], [0.0, 0.0, 25.662]], "sites_fractional": [["Mo", 0.1473, 0.6405, 0.0702], ["Se", 0.8148, 0.3085, 0.0056], ["Se", 0.8137, 0.3057, 0.1343], ["Mo", 0.3183, 0.9744, 0.0695], ["Se", 0.9803, 0.6406, 0.006], ["Se", 0.9814, 0.6424, 0.1352], ["Mo", 0.1487, 0.1416, 0.069], ["Se", 0.8121, 0.8044, 0.0057], ["Se", 0.8065, 0.8034, 0.1312], ["Mo", 0.313, 0.4735, 0.0698], ["Se", 0.9815, 0.1407, 0.0042], ["Se", 0.9797, 0.1396, 0.1329], ["Mo", 0.4803, 0.8063, 0.0689], ["Se", 0.1467, 0.4742, 0.0053], ["Se", 0.1464, 0.4736, 0.1346], ["Mo", 0.4792, 0.3042, 0.0706], ["Se", 0.1499, 0.9736, 0.0059], ["Se", 0.1517, 0.9751, 0.1321], ["Mo", 0.6418, 0.6355, 0.0691], ["Se", 0.3149, 0.3077, 0.0049], ["Se", 0.3129, 0.3069, 0.1345], ["Mo", 0.8125, 0.9744, 0.0684], ["Se", 0.4783, 0.6381, 0.0044], ["Se", 0.4791, 0.6401, 0.134], ["Mo", 0.6468, 0.1407, 0.0693], ["Se", 0.3125, 0.8057, 0.0047], ["Se", 0.3155, 0.8071, 0.1343], ["Mo", 0.8145, 0.4734, 0.0711], ["Se", 0.4807, 0.1406, 0.0047], ["Se", 0.4819, 0.1397, 0.1351], ["Mo", 0.9808, 0.8066, 0.0696], ["Se", 0.6464, 0.4682, 0.0074], ["Se", 0.6457, 0.4727, 0.1349], ["Mo", 0.9809, 0.3076, 0.0695], ["Se", 0.6466, 0.9739, 0.0038], ["Se", 0.6466, 0.9735, 0.1327], ["Nd", 0.7948, 0.619, 0.5022], ["O", 0.9384, 0.0909, 0.2996], ["O", 0.3394, 0.0896, 0.4398], ["Nd", 0.5532, 0.7058, 0.5812], ["Nd", 0.3736, 0.1178, 0.334], ["O", 0.5261, 0.035, 0.3495], ["O", 0.6787, 0.5783, 0.5817], ["O", 0.1852, 0.3813, 0.4798], ["O", 0.7865, 0.3152, 0.3843], ["O", 0.248, 0.8667, 0.3449], ["O", 0.972, 0.2691, 0.7663], ["Nd", 0.2336, 0.057, 0.6514], ["O", 0.6359, 0.9273, 0.2641], ["Nd", 0.9596, 0.3513, 0.4489], ["Nd", 0.8769, 0.0286, 0.6345], ["O", 0.1947, 0.7389, 0.7954], ["Nd", 0.466, 0.5022, 0.831], ["Nd", 0.4974, 0.3515, 0.5833], ["Nd", 0.3948, 0.9191, 0.4299], ["O", 0.5498, 0.4044, 0.4918], ["O", 0.5847, 0.192, 0.5901], ["Nd", 0.6611, 0.4351, 0.7275], ["O", 0.2797, 0.2078, 0.5413], ["Nd", 0.1344, 0.9521, 0.5145], ["Nd", 0.1281, 0.1624, 0.2528], ["O", 0.8453, 0.9801, 0.7972], ["Nd", 0.8046, 0.5015, 0.8597], ["Nd", 0.7872, 0.8348, 0.2841], ["O", 0.2634, 0.4798, 0.8733], ["O", 0.0279, 0.6019, 0.8844], ["Nd", 0.7565, 0.1145, 0.3409], ["Nd", 0.3205, 0.4122, 0.6952], ["O", 0.899, 0.7268, 0.8331], ["O", 0.2707, 0.9429, 0.582], ["O", 0.6773, 0.7516, 0.4962], ["Nd", 0.2876, 0.5998, 0.4474], ["O", 0.984, 0.0239, 0.5582], ["Nd", 0.8076, 0.9992, 0.4974], ["O", 0.6296, 0.6166, 0.3158], ["O", 0.2122, 0.3922, 0.273], ["Nd", 0.9851, 0.4307, 0.6976], ["Nd", 0.4902, 0.9704, 0.5573], ["O", 0.2279, 0.2084, 0.3496], ["Nd", 0.6218, 0.2733, 0.4471], ["O", 0.4383, 0.2779, 0.6728], ["Nd", 0.0091, 0.0366, 0.3818], ["Nd", 0.3284, 0.7713, 0.7223], ["O", 0.1033, 0.5284, 0.3875], ["O", 0.5983, 0.0593, 0.4758], ["O", 0.3765, 0.4721, 0.6029], ["O", 0.0166, 0.9353, 0.6887], ["O", 0.8181, 0.1961, 0.6586], ["O", 0.7853, 0.5916, 0.4077], ["Nd", 0.6338, 0.6914, 0.4062], ["O", 0.1792, 0.7778, 0.4623], ["O", 0.5962, 0.7262, 0.8236], ["Nd", 0.0632, 0.1138, 0.7618], ["Nd", 0.3905, 0.1445, 0.7895], ["O", 0.8213, 0.4187, 0.4975], ["Nd", 0.0277, 0.7238, 0.3924], ["O", 0.8085, 0.4606, 0.654], ["Nd", 0.7625, 0.1348, 0.7945], ["O", 0.5207, 0.3296, 0.3768], ["Nd", 0.142, 0.3005, 0.5679], ["O", 0.9032, 0.4991, 0.7733], ["Nd", 0.5787, 0.0909, 0.6782], ["Nd", 0.8671, 0.6971, 0.6367], ["Nd", 0.8045, 0.8358, 0.8747], ["O", 0.919, 0.2274, 0.5301], ["O", 0.9556, 0.606, 0.307], ["O", 0.3479, 0.9976, 0.7119], ["O", 0.6615, 0.5904, 0.8978], ["O", 0.9852, 0.8613, 0.3293], ["O", 0.7998, 0.6655, 0.7233], ["O", 0.5933, 0.9387, 0.7332], ["O", 0.6275, 0.209, 0.7515], ["O", 0.9704, 0.8799, 0.4493], ["Nd", 0.7271, 0.4543, 0.3273], ["Nd", 0.4003, 0.4359, 0.3199], ["O", 0.4414, 0.7555, 0.3864], ["O", 0.7528, 0.8954, 0.3661], ["O", 0.8987, 0.1441, 0.4178], ["O", 0.408, 0.5047, 0.4059], ["Nd", 0.6766, 0.7818, 0.7412], ["O", 0.2476, 0.0497, 0.2595], ["Nd", 0.1099, 0.8179, 0.2628], ["O", 0.2196, 0.6832, 0.2628], ["O", 0.1053, 0.6965, 0.6752], ["O", 0.3737, 0.0413, 0.8711], ["O", 0.8192, 0.3085, 0.2777], ["O", 0.9753, 0.9162, 0.2268], ["Nd", 0.8238, 0.3289, 0.5817], ["O", 0.6851, 0.9592, 0.5735], ["O", 0.5074, 0.3221, 0.2727], ["O", 0.2886, 0.2795, 0.7755], ["Nd", 0.3401, 0.3005, 0.4511], ["O", 0.2157, 0.5331, 0.7317], ["O", 0.8423, 0.2976, 0.8658], ["O", 0.0056, 0.9252, 0.9095], ["O", 0.9904, 0.7289, 0.5579], ["Nd", 0.0993, 0.5086, 0.824], ["O", 0.5822, 0.3857, 0.8149], ["Nd", 0.0225, 0.7664, 0.7541], ["O", 0.0662, 0.4576, 0.6046], ["O", 0.1286, 0.2077, 0.6607], ["O", 0.1527, 0.9857, 0.7977], ["Nd", 0.1301, 0.8475, 0.8778], ["O", 0.5192, 0.5464, 0.7379], ["O", 0.4041, 0.8009, 0.6315], ["O", 0.726, 0.8016, 0.6461], ["Nd", 0.4124, 0.8168, 0.3061], ["Nd", 0.0696, 0.4798, 0.2971], ["Nd", 0.1812, 0.6945, 0.5896], ["O", 0.3861, 0.7449, 0.5199], ["H", 0.5005, 0.3036, 0.2358], ["H", 0.8008, 0.2889, 0.241], ["H", 0.9598, 0.9047, 0.1898], ["H", 0.6428, 0.9575, 0.2283], ["H", 0.8544, 0.2835, 0.9019], ["H", 0.2547, 0.4821, 0.9106], ["H", 0.6329, 0.5673, 0.9334], ["H", 0.4291, 0.0769, 0.9016]]}, "structure_after_r2scan": {"lattice_angstrom": [[11.46, 0.0, 0.0], [-5.73, 9.924, 0.0], [0.0, 0.0, 25.662]], "sites_fractional": [["Mo", 0.1539, 0.5895, 0.066], ["Se", 0.8208, 0.2564, 0.0012], ["Se", 0.8218, 0.2565, 0.1307], ["Mo", 0.3215, 0.9222, 0.067], ["Se", 0.9876, 0.5894, 0.0008], ["Se", 0.9882, 0.5901, 0.1312], ["Mo", 0.1543, 0.0874, 0.0654], ["Se", 0.823, 0.7572, 0.0007], ["Se", 0.8184, 0.7531, 0.1291], ["Mo", 0.3197, 0.422, 0.066], ["Se", 0.9891, 0.0884, 0.9999], ["Se", 0.9892, 0.0924, 0.1296], ["Mo", 0.4876, 0.7553, 0.0657], ["Se", 0.1542, 0.4234, 0.0007], ["Se", 0.1536, 0.4228, 0.1308], ["Mo", 0.4869, 0.2545, 0.0667], ["Se", 0.1548, 0.9218, 0.0001], ["Se", 0.1546, 0.9213, 0.1309], ["Mo", 0.6522, 0.5876, 0.0654], ["Se", 0.3213, 0.2552, 0.0012], ["Se", 0.3194, 0.2552, 0.131], ["Mo", 0.8222, 0.9235, 0.0654], ["Se", 0.4855, 0.5882, 0.0008], ["Se", 0.4867, 0.5884, 0.1307], ["Mo", 0.6546, 0.0893, 0.0661], ["Se", 0.3204, 0.7562, 0.0011], ["Se", 0.3216, 0.7548, 0.1311], ["Mo", 0.8214, 0.4236, 0.0663], ["Se", 0.487, 0.0885, 0.0017], ["Se", 0.4885, 0.0888, 0.1316], ["Mo", 0.9888, 0.7562, 0.0655], ["Se", 0.6534, 0.4199, 0.0016], ["Se", 0.6539, 0.4226, 0.1309], ["Mo", 0.9882, 0.2569, 0.0653], ["Se", 0.6547, 0.9227, 0.0009], ["Se", 0.6551, 0.9222, 0.1303], ["Nd", 0.776, 0.615, 0.5074], ["O", 0.93, 0.115, 0.3052], ["O", 0.345, 0.1136, 0.4418], ["Nd", 0.5555, 0.719, 0.5852], ["Nd", 0.3706, 0.1387, 0.342], ["O", 0.5208, 0.0565, 0.3547], ["O", 0.667, 0.586, 0.5868], ["O", 0.1783, 0.3873, 0.4818], ["O", 0.778, 0.3331, 0.3926], ["O", 0.2418, 0.8914, 0.3508], ["O", 0.9999, 0.3013, 0.764], ["Nd", 0.2339, 0.0741, 0.6487], ["O", 0.6318, 0.9487, 0.2701], ["Nd", 0.9498, 0.3645, 0.4564], ["Nd", 0.872, 0.0405, 0.6358], ["O", 0.1928, 0.7526, 0.7901], ["Nd", 0.477, 0.5146, 0.8258], ["Nd", 0.4909, 0.3626, 0.5859], ["Nd", 0.3737, 0.9227, 0.4345], ["O", 0.5475, 0.4127, 0.4971], ["O", 0.5756, 0.1989, 0.592], ["Nd", 0.6571, 0.4461, 0.7233], ["O", 0.276, 0.2182, 0.5456], ["Nd", 0.1257, 0.9678, 0.5185], ["Nd", 0.1265, 0.1873, 0.2648], ["O", 0.8461, 0.9963, 0.7897], ["Nd", 0.8136, 0.5111, 0.8485], ["Nd", 0.7851, 0.8621, 0.2925], ["O", 0.2756, 0.4992, 0.8631], ["O", 0.0351, 0.6074, 0.8797], ["Nd", 0.7504, 0.1361, 0.3488], ["Nd", 0.3189, 0.4251, 0.6946], ["O", 0.9164, 0.7426, 0.8276], ["O", 0.2652, 0.9538, 0.583], ["O", 0.6688, 0.7601, 0.5006], ["Nd", 0.2844, 0.603, 0.4475], ["O", 0.9813, 0.0403, 0.5619], ["Nd", 0.812, 0.0102, 0.5016], ["O", 0.6326, 0.6412, 0.3213], ["O", 0.2158, 0.4169, 0.2812], ["Nd", 0.9927, 0.4533, 0.6919], ["Nd", 0.4843, 0.9766, 0.5589], ["O", 0.2234, 0.229, 0.3547], ["Nd", 0.607, 0.2713, 0.453], ["O", 0.4384, 0.2922, 0.6742], ["Nd", 0.0047, 0.0722, 0.3864], ["Nd", 0.3265, 0.7858, 0.714], ["O", 0.0978, 0.5343, 0.3962], ["O", 0.5757, 0.0627, 0.478], ["O", 0.372, 0.4834, 0.6044], ["O", 0.0181, 0.9506, 0.6861], ["O", 0.8157, 0.2063, 0.6676], ["O", 0.7814, 0.6215, 0.4146], ["Nd", 0.6322, 0.7149, 0.4108], ["O", 0.1572, 0.8127, 0.4666], ["O", 0.6094, 0.7383, 0.8238], ["Nd", 0.0695, 0.1299, 0.7562], ["Nd", 0.3904, 0.157, 0.785], ["O", 0.8067, 0.4212, 0.504], ["Nd", 0.0141, 0.7641, 0.3983], ["O", 0.8062, 0.4716, 0.6518], ["Nd", 0.7824, 0.1669, 0.7802], ["O", 0.516, 0.3492, 0.3845], ["Nd", 0.1376, 0.3127, 0.5696], ["O", 0.9052, 0.5044, 0.7685], ["Nd", 0.5708, 0.1016, 0.6773], ["Nd", 0.8605, 0.7061, 0.637], ["Nd", 0.8176, 0.8436, 0.8647], ["O", 0.9135, 0.2358, 0.5352], ["O", 0.9541, 0.634, 0.3183], ["O", 0.3407, 0.0087, 0.7088], ["O", 0.6784, 0.5988, 0.8923], ["O", 0.9837, 0.8966, 0.3354], ["O", 0.8006, 0.678, 0.7241], ["O", 0.574, 0.9308, 0.7242], ["O", 0.6191, 0.2185, 0.7491], ["O", 0.9657, 0.9249, 0.4529], ["Nd", 0.7278, 0.4749, 0.3391], ["Nd", 0.407, 0.4558, 0.3272], ["O", 0.4256, 0.7651, 0.3867], ["O", 0.7452, 0.9203, 0.3721], ["O", 0.8832, 0.1598, 0.4242], ["O", 0.4144, 0.5234, 0.4115], ["Nd", 0.6747, 0.7932, 0.7392], ["O", 0.2464, 0.0762, 0.2658], ["Nd", 0.1072, 0.8447, 0.2733], ["O", 0.2141, 0.7134, 0.2676], ["O", 0.0988, 0.7078, 0.6711], ["O", 0.3637, 0.0426, 0.8653], ["O", 0.8344, 0.3397, 0.2882], ["O", 0.9651, 0.9261, 0.2307], ["Nd", 0.8125, 0.3299, 0.5847], ["O", 0.6807, 0.972, 0.5764], ["O", 0.5154, 0.3428, 0.2831], ["O", 0.2915, 0.2917, 0.7725], ["Nd", 0.3435, 0.3177, 0.4563], ["O", 0.2218, 0.5534, 0.726], ["O", 0.816, 0.2939, 0.8571], ["O", 0.9993, 0.9086, 0.9182], ["O", 0.9776, 0.7416, 0.558], ["Nd", 0.1131, 0.5266, 0.8139], ["O", 0.5844, 0.3946, 0.8101], ["Nd", 0.0294, 0.788, 0.7471], ["O", 0.0595, 0.4704, 0.6016], ["O", 0.1247, 0.2225, 0.6614], ["O", 0.1471, 0.996, 0.7953], ["Nd", 0.1329, 0.8475, 0.8687], ["O", 0.5192, 0.5604, 0.7363], ["O", 0.3918, 0.7971, 0.6241], ["O", 0.7273, 0.8144, 0.6466], ["Nd", 0.4113, 0.8471, 0.3114], ["Nd", 0.0737, 0.5132, 0.3077], ["Nd", 0.1701, 0.708, 0.5843], ["O", 0.3594, 0.7681, 0.5113], ["H", 0.5066, 0.3231, 0.2463], ["H", 0.8168, 0.3164, 0.2518], ["H", 0.9425, 0.9036, 0.1947], ["H", 0.6452, 0.9843, 0.2352], ["H", 0.8457, 0.2799, 0.8905], ["H", 0.2751, 0.5239, 0.8989], ["H", 0.6518, 0.569, 0.9275], ["H", 0.4386, 0.0653, 0.888]]}, "definitions": "The barrier for holes is the channel's valence edge less the insulator's, and that for electrons is the insulator's conduction edge less the channel's. By our own rule, the glass's valence edge passes over one filled level for every 20 anions, which in oxides usually puts it 0.2 to 0.7 eV under the highest, and with nitrogen can put it further. Its conduction edge passes over up to as many empty levels that are spread over fewer than ten atoms.", "notes_on_the_results": {"caveats": ["Half or more of this design's stacks partly crystallised, so its mean barriers aren't those of a wholly amorphous insulator."]}, "run_times": ["r²SCAN and HSE06 on the channel in our DFT code, 2 runs (3 to 12 atoms): 10 to 58 s each on 16 vCPUs (AMD EPYC).", "melt, quench and vibrations of the glass with PET-MAD, 6 runs (95 atoms): 1,860 to 2,078 s each on 4 vCPUs (AMD EPYC).", "r²SCAN relaxation of the glass in our DFT code, 6 runs (95 atoms): 143 to 691 s each on 16 vCPUs (AMD EPYC, Intel Xeon).", "levels of the glass in our DFT code, once with HSE06 and twice with dielectric-dependent PBE0, 6 runs (95 atoms): 255 to 420 s each on 16 vCPUs (AMD EPYC, Intel Xeon).", "melt and quench of the film with PET-MAD, 16 runs (122 atoms): 848 to 1,740 s each on 4 vCPUs (AMD EPYC, Intel Xeon).", "relaxation of the sheet on the film with PET-MAD and D3, 16 runs (158 atoms): 372 to 625 s each on 4 vCPUs (AMD EPYC).", "r²SCAN+rVV10 relaxation of the stack in our DFT code, 16 runs (158 atoms): 96 to 203 s each on 16 vCPUs (AMD EPYC, Intel Xeon)."]}